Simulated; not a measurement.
{"film": "amorphous In–Zn oxide (In:Zn = 1:2)", "defect": "two H in an oxygen vacancy", "method": "Plane-wave PAW DFT in VASP 6.6.1, with the potentials In_d, Ga_d_GW, Zn, O and H, at 450 eV, in a periodic amorphous cell of about 72 metal atoms, made self-consistent at the one k-point (¼, ¼, ¼). Each run begins with a rough one in PBEsol, which in a charged cell gives a BRMIX warning, as it starts from neutral atoms. Every run is a single point at a structure that r²SCAN relaxed in our DFT code, in a cell that a learned potential had quenched. A defect's structure is a minimum from a search about one site. It needn't be the lowest there, nor its charge the stable one. The cell has one defect for about 100 O, and a uniform background cancels any charge. Its O are matched to the perfect film's by the least movement, which also names any vacant site, and a distance from the defect is from the nearest of that site and its H. r²SCAN and LAK are meta-GGAs, and HSE06 is a screened hybrid. A shift is a core electron's binding energy, as XPS sees it, less its element's mean in the perfect cell. An initial-state shift has no hole, and is that of the depth of r²SCAN's 1s level, for the metals too. A shift with the hole comes from the cost in total energy of taking an electron from one atom's O 1s, In 3d, Ga 2p or Zn 2p shell and out of the cell, while the valence electrons relax, without spin, and the atoms and the other core electrons are held. That cost less the 1s level's depth is set against its mean over eight O, or two atoms of that metal, drawn at random from the perfect cell, and the difference is added to the initial-state shift. A defect's cell is aligned with the perfect one on the levels of the half of the atoms that lie furthest from the defect. The atoms described are any hydroxyl's O, the nearest metal to any H on metal and, where electrons are trapped, the nearby metal or pair of metals whose spheres gain most s electrons in r²SCAN. Beside an H, those must also match the metals that hold the electrons in our DFT code. If that leaves no O or no metal, the most changed one is added, which is that within 4 Å whose 1s level the defect moves most, up or down. In, Ga and Zn count as bonded to O within 2.65, 2.35 and 2.5 Å, and to H within 2.45, 2.2 and 2.25, and H to O within 1.3.", "film's_making": "The film is modelled by 7 cubic, periodic and stoichiometric cells of 156 atoms, with no surface and no hydrogen of their own. A learned potential cooled each from a melt, at 10 K/ps from 1,900 to 700 K, at no pressure. 1 more of this film's cells was dropped for beginning to crystallise. r²SCAN relaxed the cells to zero pressure, though a cube keeps a shear stress of about 1 GPa, and aged them: it put a vacancy (neutral, and +2) or a proton at each O, or a hydride beside each metal atom, relaxed, undid that and relaxed again, and kept any form that was over 0.04 eV lower with no O–O or metal–metal bond. A wider search can still find lower ones. A sputtered or ALD film isn't made so, and its structure may differ.", "known_errors": "An initial-state shift can have the wrong sign beside a defect: in our first 450 or so defects, r²SCAN's hole added 0.4 to 1.0 eV at a hydroxyl, and took 0.3 to 1.0 eV from a metal with trapped electrons, 0.2 ± 0.1 from a hydride's metal and 0.1 ± 0.2 from an O beside a vacancy. Beside a charged defect that was alone, with no free carriers, the shifts would be roughly 0.2 eV higher for each positive charge and lower for each negative one, which can be 100% of them, and that isn't added. The few drawn atoms leave the zero of the shifts with a hole unsure by about 0.04 eV, or 8% of a shift of 0.5 eV. In five defects' cells, a cutoff of 600 eV or four k-points moved r²SCAN's shifts by at most 0.01 eV, or 2% of their mean size. Between gases, such shifts were within about 5% of those of PySCF with all electrons, though each metal had only two or three gases. No larger cell was tried, and no second code has repeated a film.", "lab_check": "Against hydroxyls' measured O 1s shifts in eight crystalline hydroxides and oxyhydroxides, r²SCAN's were 14% (0.16 eV) off on average, mostly too small, which passes our bar of 25%. LAK's and HSE06's were 12% off. In amorphous InGaZnO₄, ZnGa₂O₄ and ZnAl₂O₄, seven separations of O 1s from a metal's line, less the same in that metal's own oxide, were 92% (0.23 eV) off in r²SCAN, which misses that bar, though the sources themselves scatter by 0.1 to 0.3 eV. The shifts of metal–metal bonds in GaSe and InSe had the right sign and were 33% too small, but are too few for a test. No shift at a vacancy or a hydride was checked.", "series": "XPS shifts: pairs of H in oxygen vacancies in amorphous In–Zn oxide (In:Zn = 1:2)", "cell": {"name": "cell 5, site 74", "atoms_with_no_defect": "In24 Zn48 O84", "side_Å": 12.48, "film's_density_g/cm³": 6.17}, "charge": "+2", "hydrogen_is": "one H on metal and a hydroxyl", "metals_about_the_vacant_site_in_the_perfect_film": "InZn3", "atoms_within_4_Å_of_the_defect_or_described_below,_by_their_numbers_in_this_cell,_xyz_in_Å": "the vacant site: 0.12 0.55 0.22; H 155: 0.00 0.00 0.00; H 156: -2.48 -1.37 0.03; O 121: -3.36 -1.72 -0.17; Zn 45: 1.62 -0.03 -0.45; In 5: -1.25 0.91 -1.04; O 99: -0.39 2.36 0.60; Zn 62: -0.22 -1.03 1.68; O 91: -0.96 -2.65 0.66; In 4: -3.06 -3.42 1.14; O 146: -1.31 -0.93 -2.07; Zn 24: -3.13 -1.68 -2.34; O 140: 1.89 -1.01 1.30; In 20: -4.72 -0.01 -0.10; O 75: 1.45 -1.78 -1.33; O 137: -3.04 1.29 -0.05; O 153: -1.49 0.35 2.41; Zn 31: -0.35 -2.56 -1.21; Zn 70: 0.90 2.51 1.98; O 131: -2.91 -2.22 3.03; O 147: 3.00 1.19 -0.86; O 97: -4.32 -0.20 -2.33; In 12: -2.23 2.23 1.71; Zn 25: -3.44 -0.31 3.01; O 148: -1.00 2.56 -2.23; O 112: 1.26 1.27 3.39; Zn 47: 2.46 -2.54 0.17; O 103: -5.18 -0.22 2.04; In 8: 2.87 0.26 2.64; In 1: -0.62 4.07 -0.70; O 80: -2.86 -5.10 -0.21; O 128: 2.34 3.46 1.12; O 150: -3.19 -3.34 -3.20; O 114: -5.13 -3.52 1.83; Zn 26: 2.68 3.28 -0.78; O 74: 0.29 -2.27 3.15; O 138: -5.35 -3.84 -0.98; Zn 53: -0.76 -0.35 -3.90", "atoms": [{"line": "O 1s of atom 121", "is": "a hydroxyl's O", "neighbours_(and_how_many_O_each_metal_has)": "In at 2.17 Å (6 O), In at 2.18 Å (6 O), Zn at 2.19 Å (4 O); H at 0.970 Å", "from_the_defect_Å": 0.97, "in_the_perfect_film": "Zn at 1.96 Å (4 O), In at 2.06 Å (6 O), In at 2.06 Å (6 O)", "moved_from_there_Å": 0.08, "initial-state_shift_in_r²SCAN_eV": 1.12, "of_which_the_change_from_the_perfect_film_eV": 1.83, "shift_with_the_hole_eV": {"r²SCAN": 1.95, "LAK": 2.12, "HSE06": 1.99}}, {"line": "Zn 2p of atom 45", "is": "the nearest metal to an H on metal", "neighbours": "O at 1.88, 1.96 and 2.02 Å; H at 1.68 Å; nearest metal Zn at 2.72 Å", "from_the_defect_Å": 1.68, "in_the_perfect_film": "O at 1.90, 1.92, 1.94 and 2.06 Å; nearest metal Zn at 2.66 Å", "moved_from_there_Å": 0.17, "initial-state_shift_in_r²SCAN_eV": 1.08, "of_which_the_change_from_the_perfect_film_eV": 0.94, "shift_with_the_hole_eV": {"r²SCAN": 0.68, "LAK": 0.64, "HSE06": 0.7}}], "other_atoms_within_4_Å": {"columns": "the atom (and its neighbours), its distance from the defect in Å, its initial-state shift in r²SCAN, and the change in that from the perfect film, in eV", "rows": ["In 5 (4 O and 1 H, was 4 O) 1.86 0.72 0.33", "O 99 (In3Zn, was In2Zn2) 1.91 0.18 0.30", "Zn 62 (4 O and 1 H, was 5 O) 1.99 0.58 0.42", "O 91 (In2Zn2) 2.08 0.13 0.21", "In 4 (6 O) 2.40 0.26 0.39", "O 146 (InZn3) 2.45 0.46 -0.01", "Zn 24 (4 O) 2.49 0.06 0.41", "O 140 (InZn3) 2.51 0.46 0.50", "In 20 (6 O) 2.62 -0.09 0.29", "O 75 (Zn4) 2.65 0.23 0.03", "O 137 (In3Zn) 2.71 0.30 0.08", "O 153 (InZn3) 2.73 0.34 0.39", "Zn 31 (4 O) 2.73 0.28 0.14", "Zn 70 (4 O) 2.75 0.13 0.11", "O 131 (InZn3) 3.14 0.22 0.13", "O 147 (Zn4) 3.14 0.67 0.19", "O 97 (InZn3) 3.22 -0.09 0.18", "In 12 (5 O) 3.25 0.37 0.23", "Zn 25 (4 O) 3.30 -0.10 0.23", "O 148 (In4) 3.35 0.20 -0.02", "O 112 (In2Zn2) 3.45 0.44 0.07", "Zn 47 (4 O) 3.54 0.24 0.24", "O 103 (In2Zn2) 3.55 0.01 0.10", "In 8 (4 O) 3.68 0.23 0.08", "In 1 (6 O) 3.70 -0.30 -0.10", "O 80 (In4) 3.76 0.07 0.12", "O 128 (Zn4) 3.76 -0.24 0.02", "O 150 (In3Zn) 3.85 -0.08 0.10", "O 114 (InZn3) 3.86 -0.07 0.09", "Zn 26 (4 O) 3.87 -0.20 0.08", "O 74 (In2Zn2) 3.89 0.28 0.17", "O 138 (In2Zn) 3.92 -0.94 0.12", "Zn 53 (4 O) 3.99 0.23 -0.01"]}, "initial-state_shifts_in_r²SCAN_of_the_cell's_82_O_other_than_a_hydroxyl's": {"mean_change_from_the_perfect_film_of_the_19_within_4_Å_eV": 0.15, "greatest_eV": {"here": 0.79, "at_the_same_sites_in_the_perfect_film": 0.74}, "number_over_+0.8_eV": {"here": 0, "at_the_same_sites_in_the_perfect_film": 0}}, "rough_addition_to_the_shifts_beside_the_defect_if_it_were_alone,_with_no_background_or_free_carriers,_as_a_point_charge_in_the_film's_calculated_static_permittivity_eV": 0.39, "mean_seconds_for_one_hole_on_16_vCPUs,_with_the_last_two_starting_from_r²SCAN's_orbitals": {"the start in PBEsol": 220, "r²SCAN": 428, "LAK": 523, "HSE06": 2071}, "run_times": ["r²SCAN ground state, with core levels and field gradients, in VASP, 2 runs (156 to 157 atoms): 565 to 573 s each on 16 vCPUs (AMD EPYC, Intel Xeon).", "single points with a core hole in r²SCAN, then LAK, then HSE06, in VASP, 2 runs (157 atoms): 3,168 to 3,320 s each on 16 vCPUs (AMD EPYC).", "LAK ground state, with core levels and field gradients, in VASP (157 atoms): 586 s on 16 vCPUs (AMD EPYC).", "HSE06 ground state, with core levels and field gradients, in VASP (157 atoms): 2,853 s on 16 vCPUs (AMD EPYC)."]}